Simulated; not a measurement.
{"formula": "GaPoBr", "space_group": "P2_1/c", "property": "point defect", "of": {"defect": "Ga vacancy"}, "method": {"name": "HSE06 supercell at one k-point, with the atoms held where r²SCAN+rVV10 left them after a search in PBEsol, and corrected for its size", "program": "VASP 6.6.1, with our DFT code for the band gap and the permittivities, and pydefect 0.10.1 for the correction", "known_error": "This sort of defect wasn't checked systematically, but donors' levels deeper than 0.1 eV were 0.3 eV from measured ones on average, and anion vacancies' 0.5 eV."}, "notes": ["Charges from +3 to −3 were calculated, in a supercell of 48 atoms whose images lie 11.0 Å apart. There, at one mean-value k-point, away from Γ, VASP relaxed 48 defect structures with PBEsol, and then, with r²SCAN+rVV10, the best at each charge that the defect held. A relaxation stops, often at its first step in the second functional, once it is predicted to gain under 4 meV more in the first or 8 meV in the second, and that gain is counted. One that runs out of steps may have up to 50 meV left. The size correction (after Kumagai and Oba) uses a static permittivity of 6.0 to 12.3 by axis.", "Only the nearest neighbours are listed, so longer bonds may be left out.", "The remaining notes are on the crystal's structure and ground state.", "Nearly all the compounds of Po from which the hull is built are copies of like elements' compounds, so a missing competing phase is likelier than usual.", "Without spin–orbit coupling, the gap in r²SCAN+rVV10 of a compound of Pb, Bi or Po can be far wider than the real one, as it is in PbTe and Bi₂Te₃.", "With spin–orbit coupling a gap in r²SCAN+rVV10 is usually too narrow, so it needn't be nearer the real one than the gap without."], "caution": "Some of these results are doubtful; see the notes after them.", "values": {"host_band_gap_eV": 2.19, "stable_charges": [3, 1, 0, -1, -2, -3], "transition_levels": [{"charges": "+3/+1", "above_valence_band_eV": 0.1, "below_conduction_band_eV": 2.09}, {"charges": "+1/0", "above_valence_band_eV": 1.02, "below_conduction_band_eV": 1.18}, {"charges": "0/-1", "above_valence_band_eV": 1.05, "below_conduction_band_eV": 1.15}, {"charges": "-1/-2", "above_valence_band_eV": 1.79, "below_conduction_band_eV": 0.4}, {"charges": "-2/-3", "above_valence_band_eV": 1.87, "below_conduction_band_eV": 0.32}]}, "structure": {"cell": {"a": 7.424, "b": 7.317, "c": 8.154, "beta": 117.71}, "sites": [["Ga", "4e", 0.0341, 0.1999, 0.3983], ["Po", "4e", 0.2063, 0.6379, 0.9322], ["Br", "4e", 0.3195, 0.1153, 0.0833]], "relaxed_in": "r²SCAN+rVV10", "starting_structure": "a guess, made by putting other elements into another crystal's structure, with its cell estimated from like compounds, by learned potentials and a fit to DFT's volumes"}, "ground_state": {"method": "r²SCAN+rVV10", "program": "our DFT code", "energy_above_hull_meV_per_atom": 20, "magnetic_order": "none"}, "notes_on_the_results": {"notes": ["VASP then ran HSE06 on seven of the defect's structures and on the perfect cell, with the atoms held. Those are the states that were stable in r²SCAN or might become so, and the hybrid hasn't tested any other charge. The valence-band top is the perfect cell's highest level, moved by r²SCAN's step from its k-point to the true top, and the gap of 2.2 eV is HSE06's by our DFT code. These values leave out spin–orbit coupling, which narrows the ground state's gap by 0.56 eV.", "As the Fermi level rises through the gap, the defect's charge goes from +3 to +1, then 0, then −1, then −2, then −3. (+3/+1) lies 0.10 eV above the valence-band top and 2.09 eV below the conduction-band bottom. It takes more than one electron at once (negative U), and there the charge +2 lies 0.22 eV higher. (+1/0) lies 1.02 eV above the valence-band top and 1.18 eV below the conduction-band bottom. (0/−1) lies 1.05 eV above the valence-band top and 1.15 eV below the conduction-band bottom. (−1/−2) lies 1.79 eV above the valence-band top and 0.40 eV below the conduction-band bottom. (−2/−3) lies 1.87 eV above the valence-band top and 0.32 eV below the conduction-band bottom.", "Counting from the valence-band top, the study from r²SCAN+rVV10's energies, in the same gap, has (+3/+1) at 0.05 eV; (+1/0) at 0.85 eV; (0/−1) at 1.07 eV; (−1/−2) at 1.51 eV; (−2/−3) at 1.86 eV.", "At a charge of −3, its nearest Br (at first 2.37 Å away) moves about 0.55 Å outwards, and its 3 nearest Po (at first 2.72 to 2.76 Å away) move by up to 0.1 Å outwards and 0.4 Å inwards. At a charge of −2, with one unpaired electron and 82% of the atoms' spin on two Po, its nearest Br (at first 2.37 Å away) moves about 0.4 Å outwards, and its 3 nearest Po (at first 2.72 to 2.76 Å away) move by up to 0.2 Å outwards and 0.7 Å inwards. At a charge of −1, one Br atom nearby moves 1.7 Å, and then has 1 Po at 2.70 Å, and 3 atoms have between them formed 2 Br–Po bonds of 2.70 to 3.04 Å. At a charge of 0, with one unpaired electron and 79% of the atoms' spin on two Po, one Br atom nearby moves 1.7 Å, and then has 1 Po at 2.71 Å, and 3 atoms have between them formed 2 Br–Po bonds of 2.71 to 3.03 Å. At a charge of +1, one Po atom nearby moves 1.7 Å towards the site, and then has 2 Br at 2.68 to 3.06 Å, 1 Ga at 2.85 Å and 1 Po at 3.07 Å.", "At a charge of −1 or above, the vacancy's holes can bond the anions around it in many ways. So further starting structures brought those anions together, or moved one towards the empty site. The most promising new structures, if any, were also relaxed in r²SCAN+rVV10, and count where it finds them clearly lower. A still lower one isn't ruled out. That near the valence-band top, and at so high a charge, (+3/+1) may not lie in the gap at all, given the error of the correction for the cell's size.", "The charges 0 and −2 are stable by 0.04 eV at most, which is within this method's error, so they may not all be stable.", "The remaining notes are on the crystal's structure and ground state.", "The crystal lies 20 meV per atom above another structure of this formula, one built by analogy with a form of GaTeCl, in space group Pnnm."]}, "run_times": {"this_property": ["Our DFT code, r²SCAN single point (12 atoms, 30 k-points): 18 s on 4 vCPUs (Intel Xeon).", "Our DFT code, r²SCAN single point (12 atoms, 5×5×5 k-mesh): 14 s on 16 vCPUs (Intel Xeon).", "Our DFT code, r²SCAN single point with band energies (12 atoms, 30 k-points, bands at 85 k-points): 25 s on 16 vCPUs (Intel Xeon).", "Our DFT code, r²SCAN single point with band energies, 3 runs (12 atoms): from 23 s (30 k-points, bands at 10 k-points) to 44 s (48 k-points, bands at 4 k-points) on 4 vCPUs (Intel Xeon), summing to 1.7 min.", "Our DFT code, HSE06 single point with band energies (12 atoms, 30 k-points, bands at 2 k-points): 3.3 min on 16 vCPUs (Intel Xeon).", "Our DFT code, r²SCAN DFPT Γ-point phonons, permittivity and Born charges with their ground state (12 atoms, 36 k-points, 360-point k-mesh for the field's response in a reduced basis): 26 min on 16 vCPUs (Intel Xeon).", "pydefect, finite-size charge corrections, 61 runs: 1 to 3 s each on 4 vCPUs, summing to 2.4 min.", "Its runs, timed or not, include those on the perfect crystal, and the semilocal search for the defect's structures."]}}